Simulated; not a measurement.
{"formula": "Cs3Te22", "space_group": "I4/m", "property": "orbital make-up of the electronic states", "method": {"name": "r²SCAN+rVV10, with Löwdin's projections of the states", "program": "our DFT code", "known_error": "In our tests on 61 crystals, our DFT code and VASP agreed within 0.05 eV on a centre and 1 point on a share nine times in ten, but another choice of orbitals often changes a share by 10 to 60% of itself, and typically moves a centre by 0.1 eV, or by 0.3 for an early metal's d and 0.7 for a metal's p."}, "notes": ["Our DFT code projects the states on free atoms' orbitals, made orthogonal by Löwdin's method, and our own script averages over energy, so counts and shares are approximate.", "A shell's centre is the mean energy of the middle 80% of its filled states, over all its element's atoms, and its marks are the means around their 10% and 90% points. Its count includes its share of the bonds, so a formally empty shell has one too.", "Energies are from the Fermi level, and states are counted down to −17 eV. A shell may have gaps between its marks, so its centre is a mean and needn't be a level. Weight in a distant band can pull a mark far out, and the centre too.", "Densities of states are of both spins, and are converged to about 5%, except beside narrow peaks and in dips. Those at the Fermi level are averaged over about 0.1 eV, so beside a steep edge they take in its tail.", "The empty d shell of Cs isn't projected on, though those of Ca, Sr and Ba are. So the other atoms' figures take in part of that weight, and can read up to about a fifth higher than they would beside one of those three.", "The rest of the states lies in shells that aren't named, such as most elements' outer s, or in no orbital, as between the atoms. Most metals' empty p shells aren't projected on, so their neighbours' counts and shares take in part of that weight.", "These states are calculated without spin–orbit coupling, which would split Cs 5p and Te 5p."], "structure": {"cell": {"a": 9.53, "c": 20.587}, "sites": [["Cs", "2a", 0, 0, 0], ["Cs", "4e", 0, 0, 0.3251], ["Te", "4c", 0, 0.5, 0], ["Te", "8h", 0.3062, 0.3967, 0], ["Te", "16i", 0.1025, 0.2994, 0.1923], ["Te", "16i", 0.1387, 0.7125, 0.1158]], "relaxed_in": "r²SCAN+rVV10", "starting_structure": "a calculated one from the Materials Project"}, "values": {"filled_shells": {"Cs 5p": {"electrons_per_atom": 6.0, "centre_eV": -8.45, "lower_mark_eV": -8.6, "upper_mark_eV": -8.3}, "Te 5s": {"electrons_per_atom": 1.9, "centre_eV": -10.96, "lower_mark_eV": -12.9, "upper_mark_eV": -6.7}, "Te 5p": {"electrons_per_atom": 4.1, "centre_eV": -2.53, "lower_mark_eV": -5.9, "upper_mark_eV": -0.6}}, "states_at_the_fermi_level_per_eV_per_atom": 0.25, "mean_states_per_eV_per_atom_in_ranges_from_the_fermi_level": {"−1.5 to 0 eV": 0.88, "−0.3 to 0 eV": 0.43, "0 to 0.3 eV": 0.14, "0 to 1.5 eV": 0.22}, "shares_at_the_fermi_level_percent": {"Te 5p": 93, "Te 5s": 5, "the rest": 2}, "states_at_the_fermi_level_per_eV_per_atom_of_its_element": {"Te 5s": 0.013, "Te 5p": 0.26}}, "ground_state": {"method": "r²SCAN+rVV10", "program": "our DFT code", "energy_above_hull_meV_per_atom": 12, "magnetic_order": "none"}, "notes_on_the_results": {"notes": ["Within 1.5 eV of the Fermi level the density of states, per eV and atom and averaged over about 0.1 eV, is highest (1.13) at −0.75 eV. It stays above half of that from −2.43 to −0.28 eV, which reaches beyond those 1.5 eV. Within 1.5 eV of the Fermi level it is lowest (0.11) at +0.25 eV."]}, "run_times": {"this_property": ["Our DFT code, r²SCAN+rVV10 single point with density of states (25 atoms, 4×4×4 k-mesh, 8×8×8 k-mesh for the density of states): 1.7 min on 16 vCPUs (AMD EPYC)."]}}